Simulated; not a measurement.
{"material": "Fm-3m Ag(110) on Cmcm Fe₃Al₂Si₄(010)", "family": "joints between two conductors", "design": {"substrate": "Fe3Al2Si4", "film": "Ag", "fit": 1}, "method": "One abrupt interface between two stoichiometric slabs in vacuum, at 0 K, with the film strained to the substrate. Indices are on the axes of each space group's standard setting. Each crystal was relaxed beforehand in r²SCAN+rVV10 in VASP. The learned potential PET-MAD ranked its faces and endings, and with D3 chose the arrangement, and but for magnetic metals and some other magnets set the film's thinning and inner displacements and each slab's far face, which DFT holds as they are. r²SCAN+rVV10 in our DFT code (PAW, 480 eV, dipole correction) relaxed up to 6 Å on each side of the interface, and the same atoms of each slab alone, for up to three pairs of endings. The values are those of the pair with the highest work of separation less the cost of its two cuts, which is the potential's less what the bare slabs gain in DFT.", "check_against_measurements": {"summary": "The works were compared with published values for 30 pairs. The 6 pairs of solid elements, whose values rest on estimated surface energies, were 0.27 J/m² off (root mean square), but the 24 of a metal on a carbide, nitride or boride, mostly measured as liquid drops and then raised by 28% (the median by which the solid metals' calculated surface energies exceed their liquids' measured surface tensions), were 1.3 J/m² too high on average, and their differences hardly beat predicting none (1.15 against 1.26 J/m²). The work functions of 41 faces, nearly all of elements, were 0.31 eV off, and 0.11 eV too low on average. Works between other compounds, and the distance, are unchecked. About a fifth of the library was added after this comparison: most of its magnets, ordered alloys and semimetals, every crystal of over 24 atoms, and those with Pr, Nd or a noble gas.", "properties": {"work of separation": {"bar": "missed, with an error in a change of 1.18 J/m², against a bar of 0.45 and 1.44 for predicting no change", "least_change_taken_as_resolved": "1.45 J/m²"}, "contact potential": {"bar": "missed, with an error in a change of 0.41 eV, against a bar of 0.30 and 0.82 for predicting no change", "least_change_taken_as_resolved": "0.45 eV"}}}, "warnings": ["Nothing tests how far the two crystals would react in time, or whether this interface could be grown. Other faces, endings or oxygen contents can give very different values."], "caution": "Some of these results are doubtful; see the notes after them.", "substrate": {"formula": "Fe3Al2Si4", "space_group": "Cmcm", "lattice_lengths_A": [3.621, 12.104, 9.961], "face": "(010)", "cells_in_the_ending": 1, "outer_planes_before_relaxing": "Al₂, Fe₃ at 1.1 Å, Si₂ at 1.5 Å, Si₂ at 2.3 Å", "on_the_relaxed_bare_face": "each element's outermost atom lies at a depth of 0.0 Å for Al, 1.0 Å for Fe and 1.4 Å for Si", "bare_work_function_eV": 4.08}, "film": {"formula": "Ag", "space_group": "Fm-3m", "lattice_lengths_A": [4.083, 4.083, 4.083], "face": "(110)", "cells_in_the_ending": 1, "outer_planes_before_relaxing": "Ag, Ag at 1.4 Å, Ag at 2.9 Å", "note": "The lattice lengths are the unstrained crystal's, and the bare levels the strained film's.", "bare_work_function_eV": 4.2}, "fit": "6 cells of Ag(110) on 2 of Fe₃Al₂Si₄(010), with [1-1-1] along [100], in 72.1 Å² and 120 atoms; the film is strained by +2.4% and −0.4% in the plane and −0.5% along its normal", "values": {"work_of_separation_J_per_m2": 2.48, "shortest_distance_across_A": 2.52, "contact_potential_eV": 0.13}, "standard_errors": {"work_of_separation_J_per_m2": 0.12, "contact_potential_eV": 0.09, "shortest_distance_across_A": 0.05}, "definitions": {"work_of_separation_J_per_m2": "The energy to part the interface into two relaxed slabs, with the film still strained.", "shortest_distance_across_A": "The shortest distance between an atom of the substrate and one of the film.", "contact_potential_eV": "The film's work function less the substrate's, on the bare faces that join.", "standard_errors": "Rough allowances for tied endings, a field in a slab, charge in r²SCAN's bands or a semimetal's gap on the k-mesh. They aren't statistical, and leave out the method's own error."}, "search": ["the learned potential PET-MAD, with D3's dispersion, relaxed 30 placings of 3 pairs of endings, and has a work of separation of 2.61 J/m² for this one", "Fe₃Al₂Si₄ ends, before relaxing and in one cell of its face, in Al₂, Fe₃ at 1.1 Å, Si₂ at 1.5 Å, Si₂ at 2.3 Å"], "other_endings": ["in the same DFT with Fe₃Al₂Si₄ ending in Al₂Si, Fe₃ at 1.2 Å, Si₂ at 1.6 Å, Si₂ at 2.5 Å, which ranks 0.10 J/m² behind: contact potential +0.30 eV and work of separation 2.25 J/m², with a bare work function of 3.90 eV for Fe₃Al₂Si₄ and Ag–Si nearest across (its joined cell's furthest atom, of Ag, moved 1.28 Å; less sure, for a rearranged joined cell)", "in the same DFT with Fe₃Al₂Si₄ ending in Si, Al₂Si at 1.2 Å, Fe₃ at 2.4 Å, Si₂ at 2.7 Å, which ranks 0.45 J/m² behind: contact potential −0.89 eV and work of separation 1.99 J/m², with a bare work function of 5.09 eV for Fe₃Al₂Si₄ and Ag–Si nearest across (its joined cell's furthest atom, of Si, moved 0.59 Å)", "another pair of endings ties with the first, in this ranking or in the potential's alone, so its values could have come first"], "bonding": "shortest distance across 2.52 Å (Ag–Al, the film's atom first); contacts within 1.17 times their covalent radii and 0.7 Å of both atoms' shortest: Ag–Al 18.0 per nm² at 2.52–3.01 Å, Ag–Si 4.2 per nm² at 2.58–2.96 Å, Ag–Fe 12.5 per nm² at 2.60–3.16 Å", "structure": {"cell_A": [[7.241, 0.0, 0.0], [0.0, 9.961, 0.0], [0.0, 0.0, 38.4]], "symbols": "Si Si Al Al Fe Fe Fe Si Si Si Si Si Si Fe Fe Fe Al Al Si Si Al Al Fe Fe Fe Si Si Si Si Si Si Fe Fe Fe Al Al Si Si Al Al Fe Fe Fe Si Si Si Si Si Si Fe Fe Fe Al Al Si Si Al Al Fe Fe Fe Si Si Si Si Si Si Fe Fe Fe Al Al Ag Ag Ag Ag Ag Ag Ag Ag Ag Ag Ag Ag Ag Ag Ag Ag Ag Ag Ag Ag Ag Ag Ag Ag Ag Ag Ag Ag Ag Ag Ag Ag Ag Ag Ag Ag Ag Ag Ag Ag Ag Ag Ag Ag Ag Ag Ag Ag", "substrate_atoms": 72, "positions_from_the_learned_potential_A": [[0.0, 2.49, 7.67], [7.24, 7.47, 8.82], [1.81, 1.03, 8.79], [1.81, 3.95, 8.8], [7.24, 2.49, 10.0], [1.81, 6.25, 10.05], [1.81, 8.69, 10.04], [7.24, 4.84, 10.35], [7.24, 0.15, 10.34], [3.62, 7.47, 11.14], [1.81, 2.49, 11.31], [1.81, 5.11, 12.05], [1.81, 9.83, 12.05], [7.24, 3.73, 12.42], [7.24, 1.25, 12.42], [1.81, 7.47, 12.47], [0.0, 8.87, 13.53], [0.0, 6.07, 13.53], [1.81, 2.49, 13.67], [1.82, 7.47, 14.77], [3.63, 1.08, 14.91], [3.62, 3.9, 14.91], [1.86, 2.49, 15.98], [3.61, 6.23, 16.02], [3.63, 8.7, 16.01], [1.82, 4.83, 16.4], [1.81, 0.11, 16.35], [1.78, 7.46, 17.1], [0.0, 2.49, 17.35], [0.03, 5.15, 18.1], [0.01, 9.77, 18.06], [1.84, 3.74, 18.42], [1.76, 1.22, 18.31], [3.59, 7.47, 18.39], [1.87, 8.87, 19.59], [1.92, 6.03, 19.66], [3.62, 2.49, 7.67], [3.62, 7.47, 8.82], [5.43, 1.03, 8.79], [5.43, 3.95, 8.8], [3.62, 2.49, 10.0], [5.43, 6.25, 10.05], [5.43, 8.69, 10.04], [3.62, 4.84, 10.35], [3.62, 0.15, 10.34], [7.24, 7.47, 11.14], [5.43, 2.49, 11.31], [5.43, 5.11, 12.05], [5.43, 9.83, 12.05], [3.62, 3.73, 12.42], [3.62, 1.25, 12.42], [5.43, 7.47, 12.47], [3.62, 8.87, 13.53], [3.62, 6.07, 13.53], [5.43, 2.49, 13.67], [5.43, 7.47, 14.78], [7.23, 1.1, 14.91], [0.0, 3.88, 14.92], [5.38, 2.48, 15.99], [0.01, 6.23, 16.02], [7.23, 8.69, 16.01], [5.44, 4.86, 16.38], [5.43, 0.13, 16.4], [5.46, 7.45, 17.14], [3.64, 2.47, 17.65], [3.63, 5.09, 18.06], [3.59, 9.85, 18.05], [5.48, 3.75, 18.34], [5.46, 1.22, 18.42], [0.03, 7.46, 18.52], [5.33, 8.85, 19.5], [5.34, 6.07, 19.56], [4.53, 5.58, 30.73], [2.12, 6.42, 29.43], [4.53, 5.59, 27.94], [2.12, 6.41, 26.53], [4.52, 5.57, 25.09], [2.11, 6.42, 23.39], [4.7, 5.38, 22.28], [7.16, 4.94, 20.97], [4.53, 0.6, 30.73], [2.12, 1.43, 29.43], [4.53, 0.6, 27.94], [2.12, 1.43, 26.53], [4.5, 0.58, 25.07], [2.13, 1.51, 23.67], [4.62, 0.41, 22.09], [2.4, 1.42, 20.82], [6.94, 7.25, 30.73], [4.53, 8.08, 29.43], [6.95, 7.25, 27.94], [4.53, 8.07, 26.53], [6.97, 7.26, 25.01], [4.52, 8.02, 23.68], [6.74, 7.5, 21.72], [3.69, 7.55, 21.07], [6.94, 2.26, 30.73], [4.53, 3.09, 29.43], [6.95, 2.26, 27.94], [4.53, 3.09, 26.53], [6.94, 2.27, 25.19], [4.48, 3.0, 23.64], [6.94, 2.36, 22.5], [4.65, 3.0, 20.7], [2.12, 8.91, 30.73], [6.95, 9.74, 29.43], [2.12, 8.91, 27.94], [6.94, 9.73, 26.53], [2.11, 8.88, 25.12], [6.88, 9.75, 23.72], [1.95, 9.05, 22.37], [7.09, 0.09, 20.84], [2.12, 3.92, 30.73], [6.95, 4.75, 29.43], [2.12, 3.93, 27.94], [6.94, 4.75, 26.53], [2.14, 3.98, 25.03], [7.02, 4.82, 23.73], [2.26, 3.97, 21.97], [0.05, 2.55, 19.88]], "relaxed_positions_A": [[0.0, 2.49, 7.67], [7.24, 7.47, 8.82], [1.81, 1.03, 8.79], [1.81, 3.95, 8.8], [7.24, 2.49, 10.0], [1.81, 6.25, 10.05], [1.81, 8.69, 10.04], [7.24, 4.84, 10.35], [7.24, 0.15, 10.34], [3.62, 7.47, 11.14], [1.81, 2.49, 11.31], [1.81, 5.11, 12.05], [1.81, 9.83, 12.05], [7.24, 3.73, 12.42], [7.24, 1.25, 12.42], [1.81, 7.47, 12.47], [0.0, 8.87, 13.53], [0.0, 6.07, 13.53], [1.81, 2.49, 13.67], [1.81, 7.47, 14.78], [3.62, 1.08, 14.93], [3.62, 3.9, 14.93], [1.89, 2.49, 16.03], [3.62, 6.23, 16.04], [3.63, 8.71, 16.04], [1.81, 4.84, 16.42], [1.81, 0.12, 16.39], [1.79, 7.48, 17.11], [0.0, 2.49, 17.34], [0.01, 5.18, 18.09], [0.01, 9.76, 18.08], [1.8, 3.76, 18.44], [1.76, 1.22, 18.37], [3.59, 7.47, 18.44], [1.85, 8.87, 19.64], [1.87, 6.04, 19.65], [3.62, 2.49, 7.67], [3.62, 7.47, 8.82], [5.43, 1.03, 8.79], [5.43, 3.95, 8.8], [3.62, 2.49, 10.0], [5.43, 6.25, 10.05], [5.43, 8.69, 10.04], [3.62, 4.84, 10.35], [3.62, 0.15, 10.34], [7.24, 7.47, 11.14], [5.43, 2.49, 11.31], [5.43, 5.11, 12.05], [5.43, 9.83, 12.05], [3.62, 3.73, 12.42], [3.62, 1.25, 12.42], [5.43, 7.47, 12.47], [3.62, 8.87, 13.53], [3.62, 6.07, 13.53], [5.43, 2.49, 13.67], [5.43, 7.48, 14.79], [7.23, 1.11, 14.94], [0.0, 3.88, 14.94], [5.35, 2.49, 16.03], [0.01, 6.23, 16.03], [7.23, 8.71, 16.02], [5.44, 4.86, 16.4], [5.43, 0.14, 16.43], [5.44, 7.46, 17.15], [3.63, 2.49, 17.74], [3.63, 5.11, 18.08], [3.6, 9.84, 18.08], [5.49, 3.77, 18.38], [5.47, 1.22, 18.45], [0.02, 7.47, 18.51], [5.35, 8.83, 19.54], [5.37, 6.08, 19.6], [4.53, 5.59, 30.82], [2.11, 6.42, 29.52], [4.53, 5.59, 28.02], [2.11, 6.42, 26.61], [4.52, 5.57, 25.17], [2.14, 6.42, 23.52], [4.71, 5.36, 22.35], [7.16, 4.93, 21.04], [4.53, 0.61, 30.82], [2.11, 1.44, 29.52], [4.53, 0.61, 28.02], [2.11, 1.44, 26.61], [4.49, 0.57, 25.16], [2.11, 1.5, 23.76], [4.59, 0.43, 22.18], [2.35, 1.44, 20.92], [6.94, 7.25, 30.82], [4.53, 8.08, 29.52], [6.94, 7.25, 28.02], [4.52, 8.08, 26.61], [6.97, 7.27, 25.1], [4.5, 8.02, 23.74], [6.7, 7.49, 21.87], [3.68, 7.52, 21.12], [6.94, 2.27, 30.82], [4.53, 3.1, 29.52], [6.94, 2.27, 28.02], [4.52, 3.1, 26.61], [6.92, 2.28, 25.25], [4.47, 2.98, 23.72], [6.94, 2.37, 22.55], [4.64, 2.96, 20.76], [2.11, 8.91, 30.82], [6.94, 9.74, 29.52], [2.11, 8.91, 28.02], [6.94, 9.74, 26.61], [2.11, 8.89, 25.2], [6.86, 9.75, 23.79], [1.93, 9.02, 22.44], [7.06, 0.09, 20.94], [2.11, 3.93, 30.82], [6.94, 4.76, 29.52], [2.11, 3.93, 28.02], [6.94, 4.76, 26.61], [2.14, 3.96, 25.13], [7.04, 4.84, 23.81], [2.25, 3.97, 22.08], [0.03, 2.55, 19.91]], "largest_force_eV_per_A": 0.061}, "notes_on_the_results": {"warnings": ["The joined cell has rearranged, moving an atom of Ag in Ag by 2.7 Å, and another search could end elsewhere."]}, "run_times": ["structure search with the learned potential PET-MAD and D3 (120 atoms): 352 s on 16 vCPUs (AMD EPYC).", "r²SCAN+rVV10 relaxation of a slab in our DFT code, 7 runs (48 to 120 atoms): 43 to 390 s each on 16 vCPUs (AMD EPYC).", "r²SCAN+rVV10 single point of a slab in our DFT code, 7 runs (48 to 120 atoms): 56 to 404 s each on 16 vCPUs (AMD EPYC)."]}